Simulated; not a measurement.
{"formula": "KNaTe", "space_group": "Pnma", "property": "point defect", "of": {"defect": "Nd on Na's site"}, "method": {"name": "r²SCAN+rVV10 supercell at one k-point, searched from several starting structures in PBEsol, corrected for its size, and set against HSE06's band edges, with the 4f electrons of Nd held in the core, as many as Nd³⁺ has", "program": "VASP 6.6.1, with our DFT code for the band edges and the permittivity, and pydefect 0.10.1 for the correction", "known_error": "This sort of defect wasn't checked systematically, but donors' levels deeper than 0.1 eV were 0.4 eV from measured ones on average, and anion vacancies' 0.6 eV; any level at which the 4f shell of Nd gains or loses an electron is missing, and so is any charge that needs one; formation energies were 0.5 eV off for Schottky and Frenkel pairs, nearly all in halides, and a like calculation of neutral oxygen vacancies was 0.8 eV off."}, "notes": ["Charges from +2 to 0 were calculated, in a supercell of 48 atoms whose images lie 12.5 Å apart. There, at one k-point, VASP relaxed ten defect structures with PBEsol, and then, with r²SCAN+rVV10, the best at each charge that the defect held. A relaxation stops, often at its first step in the second functional, once it is predicted to gain under 4 meV more in the first or 8 meV in the second, and that gain is counted. One that runs out of steps may have up to 50 meV left. The size correction (after Kumagai and Oba) uses a static permittivity of 7.4 to 8.1 by axis.", "Each charge's spin was chosen in PBEsol, at a k-point that splits degenerate levels, so a higher one may be the true one. Only the nearest neighbours are listed, so longer bonds may be left out. HSE06 often makes so wide a gap too narrow, by a few tenths of an eV or, in the widest, by over 2 eV, so levels may lie further from one edge or both than is given, and one just inside the true gap may be missed. The edges' error also passes into the formation energies of charged states, and of those with a shallow or localised carrier.", "The remaining notes are on the crystal's structure and ground state.", "The gap in r²SCAN+rVV10 is typically 20 to 30% too narrow, by our tests.", "With spin–orbit coupling a gap in r²SCAN+rVV10 is usually too narrow, so it needn't be nearer the real one than the gap without."], "caution": "Some of these results are doubtful; see the notes after them.", "values": {"host_band_gap_eV": 2.89, "stable_charges": [2, 1, 0], "further_charges_may_be_stable": true, "transition_levels": [{"charges": "+2/+1", "above_valence_band_eV": 2.08, "below_conduction_band_eV": 0.81}, {"charges": "+1/0", "above_valence_band_eV": 2.77, "below_conduction_band_eV": 0.12}], "formation_energy_with_fermi_level_at_valence_band_top_eV": {"+2": -2.76, "+1": -0.68, "0": 2.1}, "formation_energy_with_fermi_level_in_mid_gap_eV": 0.14, "growth_for_these_energies": {"favours_the_defect": "most", "chemical_potentials_from_elements_at_0_K_eV": {"Nd": 0.0, "Na": -0.1}, "in_equilibrium_with": ["elemental Nd", "solid K₂Te from the Materials Project", "solid Nd₃Te₂ from Alexandria"]}, "unpaired_electrons_outside_4f_shells": {"+2": 0, "+1": 1, "0": 2}, "capture_of_a_carrier": {"charge_before": 1, "captures": "hole", "zero_phonon_line_eV": 2.08, "relaxation_energy_eV": 0.42, "mean_phonon_energy_meV": 17, "huang_rhys_factor": 25.1, "classical_barrier_to_nonradiative_capture_eV": 1.62, "emission_peak_if_radiative_eV": 1.66, "emission_width_at_300_K_eV": 0.36}}, "structure": {"cell": {"a": 8.491, "b": 5.106, "c": 9.186}, "sites": [["K", "4c", 0.0113, 0.25, 0.1892], ["Na", "4c", 0.1473, 0.25, 0.5747], ["Te", "4c", 0.2767, 0.25, 0.8952]], "relaxed_in": "r²SCAN+rVV10", "starting_structure": "a measured one from the Crystallography Open Database"}, "ground_state": {"method": "r²SCAN+rVV10", "program": "our DFT code", "energy_above_hull_meV_per_atom": 0, "magnetic_order": "none"}, "notes_on_the_results": {"notes": ["Aligned by the mean electrostatic potential, HSE06's valence-band top lies 0.27 eV below r²SCAN+rVV10's, and its conduction-band bottom 0.04 eV below r²SCAN+rVV10's, whose gap is 2.66 eV with the supercell's settings. These values leave out spin–orbit coupling, which narrows the ground state's gap by 0.20 eV. Unless it is said below, a deep level stays put while those edges move, so its depth changes by that edge's shift.", "At a charge of +2, it has 4 Te at 3.03 Å, where Na had 4 Te at 3.11 to 3.16 Å and 3 K at 3.61 to 3.72 Å. At a charge of +1, with one unpaired electron and 84% of the atoms' spin on one Nd, it has 4 Te at 3.10 to 3.15 Å and 2 K at 3.73 to 3.77 Å, where Na had 4 Te at 3.11 to 3.16 Å and 3 K at 3.61 to 3.72 Å. At a charge of 0, with two unpaired electrons and 69% of the atoms' spin on one Nd, it has 4 Te at 3.10 to 3.40 Å and 3 K at 3.56 to 3.80 Å, where Na had 4 Te at 3.11 to 3.16 Å and 3 K at 3.61 to 3.72 Å, and lies 0.4 Å off the site.", "At a charge of +1 the defect can capture a hole from the valence-band top, which frees 2.08 eV. The atoms then move, by 3.4 amu^½ Å in mass-weighted distance, and give 0.42 eV to phonons, so the emission peaks at 1.66 eV. Of that relaxation, 0.17 eV is the correction for the cell's size, mostly for the ions' polarisation beyond it. The motion and its forces are only those within the cell. By the forces that set off that motion, the phonons' mean energy is 17 meV, and so the Huang–Rhys factor is 25. That makes the band 0.20 eV wide at half its height in the cold, and 0.36 eV at 300 K. The two states' parabolas cross 1.6 eV up, which is the classical barrier to capture without light. Any error in HSE06's gap passes into these energies. Stiff modes rule the phonons' mean energy, so the Huang–Rhys factor is a lower bound. This isn't the light of a transition within Nd's own d or f shells, which wasn't calculated. In our tests in GaN, this method's emission peaks were 0.15 to 0.9 eV too low.", "The 4f electrons of Nd are held in the core, so any band edge, level or trapping that they would bring is left out. No run was made at a negative charge, since the search stops where PBEsol shows no level of the defect's own for more electrons, so such a state isn't ruled out.", "With the Fermi level less than 1.38 eV above the valence-band top its energy is below zero, so it would form until it had pushed the Fermi level back.", "The remaining notes are on the crystal's structure and ground state.", "An estimate puts this formula's other structure higher. It rests on a stored DFT result in our DFT code's r²SCAN, shifted by a fit to the scale of our DFT code's r²SCAN+rVV10. Only the shift depends on a structure that a learned potential relaxed."]}, "run_times": {"this_property": ["Our DFT code, r²SCAN single point, 2 runs (12 atoms): 6 s (24 k-points) and 15 s (90 k-points) on 4 vCPUs (Intel Xeon).", "Our DFT code, r²SCAN single point with band energies (12 atoms, 24 k-points, bands at 54 k-points): 7 s on 16 vCPUs (Intel Xeon).", "Our DFT code, r²SCAN single point with band energies, 2 runs (12 atoms, bands at 4 k-points): 9 s (24 k-points) and 12 s (54 k-points) on 4 vCPUs (Intel Xeon).", "Our DFT code, HSE06 single point (12 atoms, 45 k-points): 58 s on 16 vCPUs (Intel Xeon).", "Our DFT code, r²SCAN DFPT Γ-point phonons, permittivity and Born charges with their ground state (12 atoms, 54 k-points, 360-point k-mesh for the field's response in a reduced basis): 7.0 min on 16 vCPUs (Intel Xeon).", "pydefect, finite-size charge corrections, 8 runs: 2 to 3 s each on 4 vCPUs (AMD EPYC), summing to 17 s.", "Its runs, timed or not, include those on the perfect crystal, and any on an element, but not those behind its hull of competing phases."]}}